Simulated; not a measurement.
{"material": "amorphous Si₈₃Zr₁₇ oxynitride with 76% N", "family": "silicate glasses and oxynitrides", "design": {"base": "Si", "second": "Zr", "second_percent": 17, "third": null, "third_percent": 0, "fourth": null, "fourth_percent": 0, "nitrogen": 76}, "nominal_atomic_percent": {"N": 44.97, "O": 14.2, "Si": 33.89, "Zr": 6.94}, "method": "One cell of this glass, which learned potentials quenched from the melt and DFT then relaxed. One cell's values scatter about the glass's. Springs kept the hot anions from pairing. So fast a quench leaves more disorder than a real glass has, and the composition may really crystallise or unmix. VASP then calculated the cells in r²SCAN+rVV10 at one k-point, without spin. A cell counts as relaxed if no force is over 0.15 eV/Å. A learned potential proposes how the ions follow a strain or a field, and directions in which it slides are pinned. That can leave one cell's modulus a fifth too high. The moduli are Voigt's averages, an upper bound. Neighbours are counted within 1.32 times the cation's usual distance to its three nearest anions, and their means are over the cations. The mean bond length averages each kind of bond's median. The formation energy is from the elements' crystals and molecules, whose runs had their own cutoff and k-meshes, with no correction. The electrons' responses are plain r²SCAN's. The spectrum is of independent electrons on a finer mesh, with the empty bands raised by HSE06's shift. Tauc's line is fitted where α is 30,000 to 200,000 per cm, and no gap is given where it ends well below the cells' lowest transitions. The index is at 633 nm, from ε∞ in a finite field, with that spectrum's dispersion.", "check_against_measurements": {"summary": "Against measurements on dense films and bulk glasses of oxides and oxynitrides, this method's mean error, and its root-mean-square error in a change, were: density 1% low and 5% (45 cases); Young's modulus 18% low and 21% (29 cases); index 1% high and 3% (34 cases); dielectric constant κ 3% low and 37% (76 cases); Tauc gap 13% low and 23% (31 cases, and 1 with no value). Over amorphous materials of all sorts, they were 1% high and 2% for 50 bond lengths, and 1% high and 13% for 53 coordination numbers. No formation energy or thermal conductivity was compared.", "properties": {"density": {"bar": "met", "least_change_taken_as_resolved": "12%"}, "Young's modulus": {"bar": "missed, with an error in a change of 21% (23% among films), against a bar of 11% and 64% for predicting no change", "least_change_taken_as_resolved": "26%"}, "refractive index": {"bar": "missed, with an error in a change of 4.1% among films, against a bar of 3.5% and 19% for predicting no change", "least_change_taken_as_resolved": "7%"}, "dielectric constant κ": {"bar": "missed, with an error in a change of 37% (45% among films), against a bar of 15% and 90% for predicting no change", "least_change_taken_as_resolved": "45%"}, "Tauc gap": {"bar": "missed, with an error in a change of 23%, against a bar of 9% and 39% for predicting no change", "least_change_taken_as_resolved": "26%"}, "mean bond length": {"bar": "missed, with an error in a change of 2.7% among films, against a bar of 2% and 22% for predicting no change", "least_change_taken_as_resolved": "4%"}, "mean coordination number": {"bar": "missed, with an error in a change of 13% (15% among films), against a bar of 10% and 69% for predicting no change", "least_change_taken_as_resolved": "17%"}}}, "atoms_in_the_cell": {"N": 44, "O": 14, "Si": 34, "Zr": 6}, "density_g_per_cm3": 3.317, "youngs_modulus_gpa": 182.706, "mean_coordination": 4.225, "mean_bond_length_angstrom": 1.803, "formation_energy_ev_per_atom": -1.591, "static_dielectric_constant": 9.586, "refractive_index": 2.024, "tauc_gap_ev": 3.944, "bulk_modulus_gpa": 121.631, "shear_modulus_gpa": 73.103, "electronic_dielectric_constant": 3.96, "hse06_gap_between_levels_at_gamma_ev": 4.191, "failures": [], "structure_from_the_learned_potential": {"cubic_cell_side_angstrom": 10.549, "positions_angstrom": {"N": [[1.862, 8.977, 7.236], [8.063, 1.012, 4.868], [1.455, 10.134, 1.963], [3.761, 2.472, 1.986], [5.03, 3.603, 10.372], [5.485, 1.301, 8.864], [0.9, 2.654, 1.889], [8.941, 7.17, 0.464], [0.821, 9.406, 4.719], [6.099, 4.272, 2.468], [9.657, 8.027, 3.236], [3.797, 0.213, 6.64], [10.162, 3.043, 4.674], [2.838, 4.833, 1.057], [2.474, 4.141, 3.748], [8.535, 2.625, 2.651], [5.364, 5.741, 4.583], [2.63, 0.939, 4.084], [6.534, 8.53, 10.194], [2.935, 5.572, 6.116], [4.548, 8.014, 6.014], [9.27, 2.498, 6.905], [3.955, 8.804, 8.696], [7.718, 8.132, 5.595], [3.609, 2.707, 6.526], [6.208, 1.581, 6.552], [7.721, 3.071, 9.137], [1.055, 3.835, 7.031], [1.155, 1.112, 6.315], [0.122, 5.896, 1.662], [2.483, 4.187, 8.929], [8.055, 5.717, 2.974], [6.488, 1.936, 0.946], [5.182, 4.974, 7.118], [5.285, 1.794, 4.071], [4.327, 10.312, 2.095], [10.052, 4.977, 9.395], [7.534, 10.266, 2.339], [8.308, 0.53, 8.648], [7.267, 5.775, 9.333], [1.66, 6.863, 3.867], [8.757, 8.067, 8.421], [9.743, 9.648, 6.814], [6.282, 9.597, 7.503]], "O": [[10.536, 2.407, 9.209], [6.006, 7.27, 7.951], [0.109, 9.946, 9.456], [1.164, 7.046, 10.109], [2.492, 0.033, 10.348], [10.299, 0.776, 3.373], [5.944, 7.35, 2.469], [3.054, 8.264, 0.842], [8.39, 4.333, 0.763], [6.108, 9.841, 4.757], [10.227, 7.202, 5.849], [9.202, 1.002, 0.709], [7.421, 3.693, 5.169], [4.448, 5.951, 9.549]], "Si": [[2.213, 5.476, 4.593], [6.38, 0.912, 4.972], [8.577, 2.574, 5.323], [9.229, 6.75, 2.201], [6.186, 8.724, 6.011], [7.844, 4.156, 2.259], [6.297, 5.919, 3.173], [0.775, 9.946, 6.345], [7.905, 1.282, 1.682], [0.318, 7.778, 4.409], [3.666, 4.627, 10.118], [7.812, 7.403, 9.748], [10.206, 2.434, 3.091], [3.561, 9.088, 7.039], [5.273, 3.116, 1.482], [8.344, 4.547, 9.731], [4.659, 1.522, 7.339], [1.226, 0.028, 3.556], [9.353, 9.707, 8.482], [5.614, 8.632, 8.772], [2.77, 1.276, 5.765], [4.048, 1.18, 3.08], [8.98, 2.105, 8.501], [2.769, 4.16, 7.167], [2.399, 3.526, 2.185], [10.342, 6.249, 0.003], [4.569, 6.261, 6.003], [6.778, 0.584, 7.885], [0.273, 2.603, 6.201], [6.213, 2.475, 9.865], [2.948, 9.854, 1.248], [0.736, 3.921, 8.732], [9.038, 8.036, 6.659], [5.739, 5.772, 8.516]], "Zr": [[5.474, 3.715, 5.205], [0.595, 0.958, 0.538], [6.013, 9.131, 1.617], [1.993, 8.784, 9.335], [8.471, 9.667, 4.104], [2.021, 6.6, 1.72]]}}, "structure_relaxed_by_dft": {"cubic_cell_side_angstrom": 10.546, "positions_angstrom": {"N": [[1.862, 8.994, 7.23], [8.08, 1.013, 4.873], [1.458, 10.096, 1.952], [3.758, 2.465, 1.979], [5.031, 3.615, 10.381], [5.481, 1.311, 8.848], [0.907, 2.643, 1.892], [8.921, 7.162, 0.459], [0.831, 9.385, 4.705], [6.085, 4.254, 2.528], [9.648, 8.025, 3.22], [3.803, 0.229, 6.614], [10.162, 3.045, 4.674], [2.846, 4.836, 1.107], [2.495, 4.09, 3.798], [8.536, 2.614, 2.646], [5.385, 5.74, 4.638], [2.631, 0.931, 4.071], [6.521, 8.517, 10.184], [2.89, 5.624, 6.104], [4.54, 8.032, 5.997], [9.289, 2.528, 6.918], [3.95, 8.826, 8.672], [7.706, 8.099, 5.575], [3.623, 2.714, 6.504], [6.215, 1.584, 6.541], [7.718, 3.058, 9.142], [1.127, 3.832, 7.033], [1.15, 1.115, 6.297], [0.118, 5.89, 1.652], [2.499, 4.213, 8.953], [8.055, 5.705, 2.98], [6.487, 1.944, 0.95], [4.999, 4.958, 7.192], [5.298, 1.782, 4.052], [4.335, 10.308, 2.089], [10.044, 4.969, 9.39], [7.527, 10.256, 2.341], [8.316, 0.534, 8.64], [7.249, 5.766, 9.311], [1.638, 6.829, 3.82], [8.748, 8.055, 8.405], [9.727, 9.636, 6.79], [6.292, 9.591, 7.491]], "O": [[0.011, 2.408, 9.207], [5.963, 7.25, 7.942], [0.113, 9.942, 9.427], [1.163, 7.055, 10.13], [2.488, 0.051, 10.336], [10.298, 0.764, 3.359], [5.958, 7.344, 2.502], [3.098, 8.268, 0.815], [8.34, 4.343, 0.766], [6.119, 9.841, 4.749], [10.228, 7.187, 5.832], [9.197, 0.99, 0.701], [7.409, 3.682, 5.176], [4.443, 5.986, 9.628]], "Si": [[2.176, 5.453, 4.59], [6.397, 0.91, 4.964], [8.589, 2.576, 5.338], [9.228, 6.737, 2.193], [6.187, 8.718, 5.999], [7.836, 4.142, 2.275], [6.313, 5.916, 3.221], [0.769, 9.943, 6.33], [7.902, 1.273, 1.68], [0.318, 7.763, 4.39], [3.662, 4.639, 10.159], [7.801, 7.396, 9.733], [10.208, 2.433, 3.09], [3.555, 9.11, 7.017], [5.27, 3.116, 1.495], [8.33, 4.541, 9.728], [4.664, 1.53, 7.32], [1.234, 0.011, 3.541], [9.347, 9.699, 8.461], [5.604, 8.635, 8.756], [2.764, 1.286, 5.752], [4.048, 1.172, 3.071], [8.994, 2.11, 8.51], [2.88, 4.219, 7.189], [2.399, 3.516, 2.209], [10.332, 6.245, 10.544], [4.52, 6.285, 6.011], [6.785, 0.587, 7.874], [0.297, 2.629, 6.205], [6.202, 2.472, 9.867], [2.955, 9.853, 1.235], [0.76, 3.933, 8.716], [9.027, 8.013, 6.641], [5.691, 5.768, 8.554]], "Zr": [[5.465, 3.691, 5.159], [0.594, 0.957, 0.53], [6.006, 9.111, 1.61], [1.991, 8.793, 9.32], [8.492, 9.668, 4.091], [2.026, 6.621, 1.699]]}}, "run_times": ["melt and quench on the learned potential PET-MAD-S 1.6 (with VASP's single points, to correct its pressure), 6 runs (98 atoms): 4,799 to 6,306 s each on 4 vCPUs (AMD EPYC).", "r²SCAN+rVV10 relaxation in VASP, 6 runs (98 atoms): 204 to 442 s each on 16 vCPUs (AMD EPYC, Intel Xeon).", "r²SCAN response to a field in VASP, 4 runs (98 atoms): 706 to 1,336 s each on 16 vCPUs (AMD EPYC, Intel Xeon).", "r²SCAN+rVV10 force constants in VASP, 4 runs (98 atoms): 330 to 584 s each on 16 vCPUs (AMD EPYC).", "r²SCAN+rVV10 elastic constants in VASP, 6 runs (98 atoms): 629 to 1,183 s each on 16 vCPUs (AMD EPYC).", "HSE06 levels in VASP, 4 runs (98 atoms): 86 to 230 s each on 16 vCPUs (AMD EPYC).", "r²SCAN optical spectrum in VASP, 4 runs (98 atoms): 420 to 668 s each on 16 vCPUs (AMD EPYC, Intel Xeon)."]}